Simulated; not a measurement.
{"formula": "Sr2CaSe3", "space_group": "P-3m1", "property": "dielectric response", "method": {"name": "r²SCAN perturbation theory for the field, and r²SCAN+rVV10 finite displacements for the vibrations, at 0 K", "program": "dft", "known_error": "In our tests against measurements, in r²SCAN, electronic permittivities of main-group and closed-shell compounds were typically 4% too high (65 crystals), and static ones under 20 were 4% off (85, mostly measured at room temperature)."}, "notes": ["The indices and the reflectance, at normal incidence, hold well below the gap and above the vibrations, and the polarisability is by Clausius and Mossotti's relation. A single permittivity is a mean over directions, and the single index and the reflectance follow from the mean electronic permittivity. The principal indices are listed lowest first, and the birefringence is their spread.", "Tensors have x along a and y in the plane of a and b, and a Born tensor is that of the atom at its site's listed position, with a row for each direction of the field. An element's sites are numbered in the structure's order.", "The listed frequencies are harmonic, at Γ and transverse, with each degenerate set given once. Stability away from Γ wasn't calculated.", "The remaining notes are on the crystal's structure and ground state.", "The gap in r²SCAN+rVV10 is typically 20 to 30% too narrow, by our tests."], "values": {"static_permittivity": 10.4, "electronic_permittivity": 4.86, "ionic_permittivity": 5.54, "refractive_index": 2.2, "principal_refractive_indices": [2.203, 2.203, 2.205], "birefringence": 0.002, "reflectance_below_the_gap": 0.141, "electronic_polarisability_Å3_per_formula_unit": 23.2, "static_permittivity_tensor": [[10.4, 0, 0], [0, 10.4, 0], [0, 0, 10.4]], "electronic_permittivity_tensor": [[4.85, 0, 0], [0, 4.85, 0], [0, 0, 4.86]], "born_charges_e": [{"site": "Sr", "mean": 2.36, "tensor": [[2.32, 0, 0], [0, 2.32, 0], [0, 0, 2.43]]}, {"site": "Ca", "mean": 2.32, "tensor": [[2.39, 0, 0], [0, 2.39, 0], [0, 0, 2.17]]}, {"site": "Se1", "mean": -2.35, "tensor": [[-2.32, 0, 0], [0, -2.32, 0], [0, 0, -2.42]]}, {"site": "Se2", "mean": -2.34, "tensor": [[-2.36, 0, 0], [0, -2.36, 0], [0, 0, -2.3]]}], "infrared_active_frequencies_cm-1": [93, 127, 140, 153, 166, 235], "permittivity_that_each_adds": [0.05, 0.25, 1.37, 1.51, 2.29, 0.08], "other_optical_frequencies_cm-1": [82, 120, 133, 193], "highest_polar_longitudinal_frequency_cm-1": 250}, "structure": {"cell": {"a": 4.334, "c": 10.627}, "sites": [["Sr", "2d", "1/3", "2/3", 0.328], ["Ca", "1a", 0, 0, 0], ["Se", "1b", 0, 0, 0.5], ["Se", "2d", "1/3", "2/3", 0.8446]], "relaxed_in": "r²SCAN+rVV10", "starting_structure": "a calculated one from the Open Quantum Materials Database"}, "ground_state": {"method": "r²SCAN+rVV10", "program": "dft", "energy_above_hull_meV_per_atom": 9, "magnetic_order": "none"}, "notes_on_the_results": {"notes": ["Of the 5.54 that the ions add to the mean permittivity, 2.29 comes from the vibration at 166 cm⁻¹ (kinetic energy 67% Ca and 31% Se), 1.51 from that at 153 cm⁻¹ (57% Se, 31% Sr and 11% Ca) and 1.37 from that at 140 cm⁻¹ (54% Se and 42% Sr). The lowest vibration that adds 0.1 or more is at 127 cm⁻¹ (73% Se and 20% Sr), and adds 0.25. The polar vibrations' mean frequency, weighted by what each adds and taken over inverse squares, is 153 cm⁻¹.", "The lowest optical vibration's kinetic energy is 62% Sr and 38% Se, and the highest one's 74% Ca and 17% Se.", "The structure's symmetry forbids piezoelectricity."]}, "run_times": {"this_property": ["r²SCAN+rVV10 finite-difference Γ-point phonons with their ground state (6 atoms, 81 k-points): 19 s on 16 vCPUs (AMD EPYC).", "r²SCAN DFPT permittivity and Born charges with their ground state (6 atoms, 81 k-points, further k-points of its own for the field's response): 26 s on 4 vCPUs (AMD EPYC).", "Together these used 6.8 vCPU-minutes."]}}